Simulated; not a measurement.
{"series": "Pb on Sn in SnO₂", "what_changes": "the dopant's concentration, and with it the shape of its ordered array", "about": "These values are gathered from the members' own records, and the series may have further members that aren't given here. A pair of members is compared in the methods that have both. The methods disagree on it if two put it in opposite orders, each by more than any stated margin, and it's otherwise too close to tell if one is within that margin. Signs are counted likewise. A percentage is null where the mean size is within the margin. Agreement between methods doesn't show that they're right.", "quantities": [{"quantity": "free electrons for each dopant, with holes negative", "methods_and_checks": ["Plane-wave PAW calculations in VASP 6.6.1 (our patched build) of ordered supercells with the undoped lattice, on r²SCAN's structures (with rVV10 in a layered host), with no spin–orbit coupling. Our own script unfolds their bands onto the host's."], "members": [{"member": "2.08% of the Sn sites (5.7×10²⁰ cm⁻³)", "r²SCAN": 0.0, "TASK": 0.0, "LAK": 0.0}, {"member": "4.17% of the Sn sites (1.1×10²¹ cm⁻³)", "HSE06": 0.0, "r²SCAN": 0.0, "TASK": 0.0, "LAK": 0.0}, {"member": "6.25% of the Sn sites (1.7×10²¹ cm⁻³)", "HSE06": 0.0, "r²SCAN": 0.0, "TASK": 0.0, "LAK": 0.0}], "agreement": {"margin": 0.15, "all methods": {"on_each_member's_sign": {"agree": 0, "disagree": 0, "too_close_to_tell": 3}, "on_each_pair's_order": {"agree": 0, "disagree": 0, "too_close_to_tell": 3}}, "TASK against r²SCAN": {"on_each_member's_sign": {"agree": 0, "disagree": 0, "too_close_to_tell": 3}, "on_each_pair's_order": {"agree": 0, "disagree": 0, "too_close_to_tell": 3}, "mean_difference": 0.0, "mean_absolute_difference_as_percent_of_the_mean_size": null, "mean_absolute_difference_in_changes_between_members_as_percent_of_their_mean_size": null}, "LAK against r²SCAN": {"on_each_member's_sign": {"agree": 0, "disagree": 0, "too_close_to_tell": 3}, "on_each_pair's_order": {"agree": 0, "disagree": 0, "too_close_to_tell": 3}, "mean_difference": 0.0, "mean_absolute_difference_as_percent_of_the_mean_size": null, "mean_absolute_difference_in_changes_between_members_as_percent_of_their_mean_size": null}, "HSE06 against r²SCAN": {"on_each_member's_sign": {"agree": 0, "disagree": 0, "too_close_to_tell": 2}, "on_each_pair's_order": {"agree": 0, "disagree": 0, "too_close_to_tell": 1}, "mean_difference": 0.0, "mean_absolute_difference_as_percent_of_the_mean_size": null, "mean_absolute_difference_in_changes_between_members_as_percent_of_their_mean_size": null}}}, {"quantity": "the gap between the cell's own filled and empty bands, at the undoped lattice, in eV", "methods_and_checks": ["Plane-wave PAW calculations in VASP 6.6.1 (our patched build) of ordered supercells with the undoped lattice, on r²SCAN's structures (with rVV10 in a layered host), with no spin–orbit coupling. Our own script unfolds their bands onto the host's. It's over the k-points that were run, and counts the dopant's own bands. It's negative where they overlap, and isn't given where the carriers are clearly free or a band is partly filled."], "members": [{"member": "2.08% of the Sn sites (5.7×10²⁰ cm⁻³)", "r²SCAN": 1.726, "TASK": 2.55, "LAK": 2.11}, {"member": "4.17% of the Sn sites (1.1×10²¹ cm⁻³)", "HSE06": 2.716, "r²SCAN": 1.673, "TASK": 2.467, "LAK": 2.058}, {"member": "6.25% of the Sn sites (1.7×10²¹ cm⁻³)", "HSE06": 2.67, "r²SCAN": 1.627, "TASK": 2.402, "LAK": 1.998}], "agreement": {"margin": 0.01, "all methods": {"on_each_member's_sign": {"agree": 3, "disagree": 0}, "on_each_pair's_order": {"agree": 3, "disagree": 0}}, "TASK against r²SCAN": {"on_each_member's_sign": {"agree": 3, "disagree": 0}, "on_each_pair's_order": {"agree": 3, "disagree": 0}, "mean_difference": 0.798, "mean_absolute_difference_as_percent_of_the_mean_size": 47.6, "mean_absolute_difference_in_changes_between_members_as_percent_of_their_mean_size": 49.5}, "LAK against r²SCAN": {"on_each_member's_sign": {"agree": 3, "disagree": 0}, "on_each_pair's_order": {"agree": 3, "disagree": 0}, "mean_difference": 0.38, "mean_absolute_difference_as_percent_of_the_mean_size": 22.7, "mean_absolute_difference_in_changes_between_members_as_percent_of_their_mean_size": 14.1}, "HSE06 against r²SCAN": {"on_each_member's_sign": {"agree": 2, "disagree": 0}, "on_each_pair's_order": {"agree": 1, "disagree": 0}, "mean_difference": 1.04, "mean_absolute_difference_as_percent_of_the_mean_size": 63.2, "mean_absolute_difference_in_changes_between_members_as_percent_of_their_mean_size": 0.0}}}, {"quantity": "the change in the gap between the host's band edges, at the undoped lattice, in eV", "methods_and_checks": ["Plane-wave PAW calculations in VASP 6.6.1 (our patched build) of ordered supercells with the undoped lattice, on r²SCAN's structures (with rVV10 in a layered host), with no spin–orbit coupling. Our own script unfolds their bands onto the host's. None of these functionals has the carriers' dynamical screening, which narrows a real doped crystal's gap, and only the hybrid has part of their exchange. The gap's narrowing by carriers missed our check: for Si in β-Ga₂O₃ and Zn in GaAs, HSE06 gave only about 12% of that inferred from measurements, and the meta-GGAs about 5%. For 11 isovalent dopants in tetrahedral hosts and In₂O₃, HSE06's change of gap, with the lattice free, always had the measured sign, and a median error of 0.02 eV, or 18% (15 to 34% in the meta-GGAs). It missed our check on the differences between one host's dopants. The array's shape matters. For 147 dopants in two shapes of cell, scaled to one concentration, r²SCAN's change of gap differed by a median of 0.012 eV (28% of it), and for one in ten by over 0.04 eV, or more than its own size. The edges are the host's own, at Γ and at Γ, and each is the mean of any states that the dopant splits, at one k-point of the cell. Its own states, a split-off one or another valley may lie further into the gap."], "members": [{"member": "2.08% of the Sn sites (5.7×10²⁰ cm⁻³)", "r²SCAN": -0.061, "TASK": -0.104, "LAK": -0.075}, {"member": "4.17% of the Sn sites (1.1×10²¹ cm⁻³)", "HSE06": -0.111, "r²SCAN": -0.114, "TASK": -0.186, "LAK": -0.139}, {"member": "6.25% of the Sn sites (1.7×10²¹ cm⁻³)", "HSE06": -0.156, "r²SCAN": -0.16, "TASK": -0.256, "LAK": -0.192}], "agreement": {"margin": 0.01, "all methods": {"on_each_member's_sign": {"agree": 3, "disagree": 0}, "on_each_pair's_order": {"agree": 3, "disagree": 0}}, "TASK against r²SCAN": {"on_each_member's_sign": {"agree": 3, "disagree": 0}, "on_each_pair's_order": {"agree": 3, "disagree": 0}, "mean_difference": -0.0703, "mean_absolute_difference_as_percent_of_the_mean_size": 63.0, "mean_absolute_difference_in_changes_between_members_as_percent_of_their_mean_size": 53.5}, "LAK against r²SCAN": {"on_each_member's_sign": {"agree": 3, "disagree": 0}, "on_each_pair's_order": {"agree": 3, "disagree": 0}, "mean_difference": -0.0237, "mean_absolute_difference_as_percent_of_the_mean_size": 21.2, "mean_absolute_difference_in_changes_between_members_as_percent_of_their_mean_size": 18.2}, "HSE06 against r²SCAN": {"on_each_member's_sign": {"agree": 2, "disagree": 0}, "on_each_pair's_order": {"agree": 1, "disagree": 0}, "mean_difference": 0.0035, "mean_absolute_difference_as_percent_of_the_mean_size": 2.6, "mean_absolute_difference_in_changes_between_members_as_percent_of_their_mean_size": 2.2}}}, {"quantity": "the change in the gap once the lattice is free, in eV", "methods_and_checks": ["Plane-wave PAW calculations in VASP 6.6.1 (our patched build) of ordered supercells with the undoped lattice, on r²SCAN's structures (with rVV10 in a layered host), with no spin–orbit coupling. Our own script unfolds their bands onto the host's. None of these functionals has the carriers' dynamical screening, which narrows a real doped crystal's gap, and only the hybrid has part of their exchange. The gap's narrowing by carriers missed our check: for Si in β-Ga₂O₃ and Zn in GaAs, HSE06 gave only about 12% of that inferred from measurements, and the meta-GGAs about 5%. For 11 isovalent dopants in tetrahedral hosts and In₂O₃, HSE06's change of gap, with the lattice free, always had the measured sign, and a median error of 0.02 eV, or 18% (15 to 34% in the meta-GGAs). It missed our check on the differences between one host's dopants. The array's shape matters. For 147 dopants in two shapes of cell, scaled to one concentration, r²SCAN's change of gap differed by a median of 0.012 eV (28% of it), and for one in ten by over 0.04 eV, or more than its own size. The edges are the host's own, at Γ and at Γ, and each is the mean of any states that the dopant splits, at one k-point of the cell. Its own states, a split-off one or another valley may lie further into the gap. To that is added the undoped host's change of gap, in r²SCAN, under the strain that would free the doped cell."], "members": [{"member": "2.08% of the Sn sites (5.7×10²⁰ cm⁻³)", "r²SCAN": -0.097, "TASK": -0.14, "LAK": -0.112}, {"member": "4.17% of the Sn sites (1.1×10²¹ cm⁻³)", "HSE06": -0.184, "r²SCAN": -0.187, "TASK": -0.259, "LAK": -0.212}, {"member": "6.25% of the Sn sites (1.7×10²¹ cm⁻³)", "HSE06": -0.265, "r²SCAN": -0.269, "TASK": -0.365, "LAK": -0.301}], "agreement": {"margin": 0.01, "all methods": {"on_each_member's_sign": {"agree": 3, "disagree": 0}, "on_each_pair's_order": {"agree": 3, "disagree": 0}}, "TASK against r²SCAN": {"on_each_member's_sign": {"agree": 3, "disagree": 0}, "on_each_pair's_order": {"agree": 3, "disagree": 0}, "mean_difference": -0.0703, "mean_absolute_difference_as_percent_of_the_mean_size": 38.2, "mean_absolute_difference_in_changes_between_members_as_percent_of_their_mean_size": 30.8}, "LAK against r²SCAN": {"on_each_member's_sign": {"agree": 3, "disagree": 0}, "on_each_pair's_order": {"agree": 3, "disagree": 0}, "mean_difference": -0.024, "mean_absolute_difference_as_percent_of_the_mean_size": 13.0, "mean_absolute_difference_in_changes_between_members_as_percent_of_their_mean_size": 9.9}, "HSE06 against r²SCAN": {"on_each_member's_sign": {"agree": 2, "disagree": 0}, "on_each_pair's_order": {"agree": 1, "disagree": 0}, "mean_difference": 0.0035, "mean_absolute_difference_as_percent_of_the_mean_size": 1.5, "mean_absolute_difference_in_changes_between_members_as_percent_of_their_mean_size": 1.2}}}, {"quantity": "the lattice's mean linear strain over the dopants' density, in Å³", "methods_and_checks": ["r²SCAN in VASP 6.6.1 (our patched build): the stress of an ordered supercell, relaxed at the undoped lattice, over the host's stiffness. Against measured lattices, for 17 dopants in Si, Ge, diamond, GaAs, GaSb and two oxides, the median error in the strain over the dopants' density was 0.25 Å³, or 9%, with every sign right, which passed our check. In those oxides, Nb's in SrTiO₃ was 1% too large, and Sn's in In₂O₃ 37% too small. It has no layered host."], "members": [{"member": "2.08% of the Sn sites (5.7×10²⁰ cm⁻³)", "r²SCAN": 1.77}, {"member": "4.17% of the Sn sites (1.1×10²¹ cm⁻³)", "r²SCAN": 1.78}, {"member": "6.25% of the Sn sites (1.7×10²¹ cm⁻³)", "r²SCAN": 1.78}]}]}